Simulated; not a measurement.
{"formula": "Rb2H2Te", "space_group": "C2/c", "property": "electric field gradients and quadrupole couplings", "method": {"name": "r²SCAN+rVV10", "program": "dft", "known_error": "In our tests on 74 crystals, 83 quadrupole couplings of various elements lay typically 10% from the measured ones, and within 25% four times in five, though small ones can be far off."}, "notes": ["The gradients are for atoms at rest. Vzz is the tensor's principal value of largest size. A coupling is the size of eQVzz/h, for the isotope's tabulated quadrupole moment Q (Stone, IAEA, INDC(NDS)-0833, 2021).", "Spin–orbit coupling is left out, which can move the gradients at and beside Te. In our tests it moved some heavy elements' by next to nothing, and Bi's in Bi₂Se₃ by over half.", "Our tests had no ²H.", "The remaining notes are on the crystal's structure and ground state.", "The gap in r²SCAN+rVV10 is typically 20 to 30% too narrow, by our tests.", "With spin–orbit coupling a gap in r²SCAN+rVV10 is usually too narrow, so it needn't be nearer the real one than the gap without."], "values": {"sites": {"Rb": {"Vzz_1e21_V_per_m2": 0.99, "asymmetry": 0.08, "Vzz_axis": "at 61° to the line to its nearest atom, an H", "isotope": "87Rb", "quadrupole_coupling_size_MHz": 3.19, "highest_NQR_line_MHz": 1.6}, "H": {"Vzz_1e21_V_per_m2": 3.08, "asymmetry": 0.0, "isotope": "2H", "quadrupole_coupling_size_MHz": 0.213, "highest_NQR_line_MHz": 0.16}, "Te": {"Vzz_1e21_V_per_m2": -0.82, "asymmetry": 0.15}}}, "structure": {"cell": {"a": 10.52, "b": 5.945, "c": 10.32, "beta": 110.76}, "sites": [["Rb", "8f", 0.1274, 0.2319, 0.1278], ["H", "8f", 0.2236, 0.294, 0.4835], ["Te", "4e", 0, 0.7278, 0.25]], "relaxed_in": "r²SCAN+rVV10", "starting_structure": "a calculated one from the Alexandria database"}, "ground_state": {"method": "r²SCAN+rVV10", "program": "dft", "energy_above_hull_meV_per_atom": 0, "magnetic_order": "none"}, "notes_on_the_results": {"notes": ["Among the atoms of Rb, Vzz lies along 2 different directions."]}, "run_times": {"this_property": ["r²SCAN+rVV10 single point with electric field gradients (10 atoms, 147 k-points): 9 s on 16 vCPUs (Intel Xeon)."]}}